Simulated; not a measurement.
{"material": "amorphous P₀.₈Si₀.₂O₂.₀₆N₀.₂₃ on GaN", "family": "amorphous insulators on GaN and silicon carbide", "design": {"channel": "GaN", "host": "P", "guest": "Si", "share": 0.2, "nitrogen": 0.1}, "what": "one periodic stack of amorphous P₀.₈Si₀.₂O₂.₀₆N₀.₂₃ and GaN(0001), with two interfaces", "formula": "Ga120H18N129O82P29Si7", "method": "Quenched from the melt with the learned potential PET-MAD, and partly relaxed in r²SCAN with the channel's inner planes held. The barriers use this stack's line-up, HSE06 edges for the channel, and dielectric-dependent PBE0 edges for the vibrating glass. The channel is two mirrored halves, whose backs are capped with hydrogen and face each other across a gap.", "check_against_measurements": {"summary": "Barriers for holes were compared with 18 photoemission values from three groups, mostly of simple oxides on GaN. A change of insulator within one group's values was 0.63 eV off, against 1.03 eV for predicting no change, but among the metal oxides alone it was hardly better than predicting no change. Barriers for electrons failed the same check (1.6 eV off, no better than no change), and oxynitrides, the interface's own dipole and the other properties are unchecked.", "properties": {"barrier for holes": {"bar": "missed, with an error in a change of 0.63 eV, where 0.5 was allowed and predicting no change gives 1.03", "least_change_taken_as_resolved": "0.65 eV"}}, "failed": {"barrier for electrons": "an error in a change of 1.63 eV, against a bar of 0.50 and 1.60 for predicting no change"}}, "known_limit": "Against 12 measured cases on GaN and SiC, ten of this method's conduction edges were within about 0.8 eV, as often high as low. MgO's was about 3 eV too low, and that of an oxide of Al and Ti 1.5 eV too high. So a change in the barrier for electrons between insulators was no better than predicting none.", "caveats": ["By our own rule, a cell is partly crystallised if its cations' strongest Bragg peak is over half a perfect crystal's. Glassy ones have 0.15 to 0.4 of it, and some lie between.", "The hybrid's gaps of these glasses can miss those of real films by about 2 eV either way. Silica's is 9.9 eV against a measured 8.9 (Afanas'ev and Stesmans, 2000), and MgO's barriers on GaN are 2.3 eV for holes and 0.1 for electrons, against a measured 1.2 and 2.8 (Supardan and colleagues, 2019)."], "quench_ps": 13.8, "partly_crystallised": false, "strongest_bragg_peak_of_the_cations": 0.194, "barriers_ev": {"electrons": 5.021, "holes": 0.768}, "r2scan_gap_at_one_k_point_ev": 0.474, "largest_force_left_ev_angstrom": 0.202, "structure_from_learned_potential": {"lattice_angstrom": [[9.567, 5.524, 0.0], [-9.567, 5.524, 0.0], [0.0, 0.0, 47.65]], "sites_fractional": [["Ga", 0.9985, 0.4972, 0.5858], ["Ga", 0.1717, 0.8381, 0.5863], ["Ga", 0.9996, 0.999, 0.5915], ["Ga", 0.1696, 0.3334, 0.588], ["Ga", 0.329, 0.6642, 0.5863], ["Ga", 0.333, 0.1693, 0.5874], ["Ga", 0.5021, 0.5013, 0.5883], ["Ga", 0.6612, 0.838, 0.5938], ["Ga", 0.5053, 0.0078, 0.5921], ["Ga", 0.6676, 0.3329, 0.5868], ["Ga", 0.8452, 0.6734, 0.5891], ["Ga", 0.8352, 0.1678, 0.5877], ["N", 0.1629, 0.6659, 0.5736], ["N", 0.3415, 0.0075, 0.5756], ["N", 0.1633, 0.1642, 0.575], ["N", 0.3359, 0.5016, 0.5745], ["N", 0.4971, 0.8364, 0.5769], ["N", 0.5028, 0.3359, 0.5746], ["N", 0.6721, 0.6736, 0.5794], ["N", 0.8288, 0.9971, 0.577], ["N", 0.6678, 0.1664, 0.5744], ["N", 0.8321, 0.5014, 0.5746], ["N", 0.0053, 0.8368, 0.5745], ["N", 0.0035, 0.3328, 0.575], ["Ga", 0.1661, 0.6668, 0.5333], ["Ga", 0.3358, 0.0017, 0.5344], ["Ga", 0.1653, 0.1653, 0.5344], ["Ga", 0.3334, 0.4998, 0.5338], ["Ga", 0.5008, 0.8352, 0.5352], ["Ga", 0.5003, 0.3335, 0.5339], ["Ga", 0.6678, 0.6687, 0.5356], ["Ga", 0.8327, 0.9987, 0.5355], ["Ga", 0.6661, 0.1657, 0.534], ["Ga", 0.8327, 0.5004, 0.5338], ["Ga", 0.0008, 0.8344, 0.5341], ["Ga", 0.0006, 0.3327, 0.5339], ["N", 0.0, 0.5, 0.5209], ["N", 0.1667, 0.8333, 0.5209], ["N", 0.0, 0.0, 0.5209], ["N", 0.1667, 0.3333, 0.5209], ["N", 0.3333, 0.6667, 0.5209], ["N", 0.3333, 0.1667, 0.5209], ["N", 0.5, 0.5, 0.5209], ["N", 0.6667, 0.8333, 0.5209], ["N", 0.5, 0.0, 0.5209], ["N", 0.6667, 0.3333, 0.5209], ["N", 0.8333, 0.6667, 0.5209], ["N", 0.8333, 0.1667, 0.5209], ["Ga", 0.0, 0.5, 0.4798], ["Ga", 0.1667, 0.8333, 0.4798], ["Ga", 0.0, 0.0, 0.4798], ["Ga", 0.1667, 0.3333, 0.4798], ["Ga", 0.3333, 0.6667, 0.4798], ["Ga", 0.3333, 0.1667, 0.4798], ["Ga", 0.5, 0.5, 0.4798], ["Ga", 0.6667, 0.8333, 0.4798], ["Ga", 0.5, 0.0, 0.4798], ["Ga", 0.6667, 0.3333, 0.4798], ["Ga", 0.8333, 0.6667, 0.4798], ["Ga", 0.8333, 0.1667, 0.4798], ["N", 0.1667, 0.6667, 0.4664], ["N", 0.3333, 1.0, 0.4664], ["N", 0.1667, 0.1667, 0.4664], ["N", 0.3333, 0.5, 0.4664], ["N", 0.5, 0.8333, 0.4664], ["N", 0.5, 0.3333, 0.4664], ["N", 0.6667, 0.6667, 0.4664], ["N", 0.8333, 1.0, 0.4664], ["N", 0.6667, 0.1667, 0.4664], ["N", 0.8333, 0.5, 0.4664], ["N", 0.0, 0.8333, 0.4664], ["N", 1.0, 0.3333, 0.4664], ["Ga", 0.1667, 0.6667, 0.4253], ["Ga", 0.3333, 1.0, 0.4253], ["Ga", 0.1667, 0.1667, 0.4253], ["Ga", 0.3333, 0.5, 0.4253], ["Ga", 0.5, 0.8333, 0.4253], ["Ga", 0.5, 0.3333, 0.4253], ["Ga", 0.6667, 0.6667, 0.4253], ["Ga", 0.8333, 1.0, 0.4253], ["Ga", 0.6667, 0.1667, 0.4253], ["Ga", 0.8333, 0.5, 0.4253], ["Ga", 0.0, 0.8333, 0.4253], ["Ga", 1.0, 0.3333, 0.4253], ["N", 0.0, 0.5, 0.4119], ["N", 0.1667, 0.8333, 0.4119], ["N", 0.0, 0.0, 0.4119], ["N", 0.1667, 0.3333, 0.4119], ["N", 0.3333, 0.6667, 0.4119], ["N", 0.3333, 0.1667, 0.4119], ["N", 0.5, 0.5, 0.4119], ["N", 0.6667, 0.8333, 0.4119], ["N", 0.5, 0.0, 0.4119], ["N", 0.6667, 0.3333, 0.4119], ["N", 0.8333, 0.6667, 0.4119], ["N", 0.8333, 0.1667, 0.4119], ["Ga", 0.0, 0.5, 0.3708], ["Ga", 0.1667, 0.8333, 0.3708], ["Ga", 0.0, 0.0, 0.3708], ["Ga", 0.1667, 0.3333, 0.3708], ["Ga", 0.3333, 0.6667, 0.3708], ["Ga", 0.3333, 0.1667, 0.3708], ["Ga", 0.5, 0.5, 0.3708], ["Ga", 0.6667, 0.8333, 0.3708], ["Ga", 0.5, 0.0, 0.3708], ["Ga", 0.6667, 0.3333, 0.3708], ["Ga", 0.8333, 0.6667, 0.3708], ["Ga", 0.8333, 0.1667, 0.3708], ["N", 0.1667, 0.6667, 0.3574], ["N", 0.3333, 1.0, 0.3574], ["N", 0.1667, 0.1667, 0.3574], ["N", 0.3333, 0.5, 0.3574], ["N", 0.5, 0.8333, 0.3574], ["N", 0.5, 0.3333, 0.3574], ["N", 0.6667, 0.6667, 0.3574], ["N", 0.8333, 1.0, 0.3574], ["N", 0.6667, 0.1667, 0.3574], ["N", 0.8333, 0.5, 0.3574], ["N", 0.0, 0.8333, 0.3574], ["N", 1.0, 0.3333, 0.3574], ["H", 0.3333, 1.0, 0.336], ["H", 0.1667, 0.1667, 0.336], ["H", 0.3333, 0.5, 0.336], ["H", 0.5, 0.8333, 0.336], ["H", 0.6667, 0.6667, 0.336], ["H", 0.6667, 0.1667, 0.336], ["H", 0.8333, 0.5, 0.336], ["H", 0.0, 0.8333, 0.336], ["H", 1.0, 0.3333, 0.336], ["Ga", 0.0092, 0.5045, 0.0019], ["Ga", 0.1708, 0.8326, 0.9998], ["Ga", 0.9932, 0.9917, 0.002], ["Ga", 0.1643, 0.3237, 0.001], ["Ga", 0.3369, 0.6638, 0.002], ["Ga", 0.3353, 0.1643, 0.0043], ["Ga", 0.4998, 0.4915, 0.9985], ["Ga", 0.6766, 0.8352, 0.0049], ["Ga", 0.5036, 0.0051, 0.0007], ["Ga", 0.6672, 0.3416, 0.0005], ["Ga", 0.835, 0.6571, 0.9957], ["Ga", 0.8352, 0.1707, 0.0017], ["N", 0.1742, 0.6708, 0.0149], ["N", 0.3346, 0.9951, 0.0145], ["N", 0.1637, 0.1575, 0.0144], ["N", 0.3321, 0.4939, 0.0129], ["N", 0.5067, 0.8361, 0.012], ["N", 0.4981, 0.3313, 0.0159], ["N", 0.6705, 0.6637, 0.0111], ["N", 0.8341, 0.0053, 0.0157], ["N", 0.6694, 0.1725, 0.013], ["N", 0.8418, 0.5019, 0.0135], ["N", 0.0009, 0.8264, 0.0123], ["N", 0.0035, 0.3348, 0.0138], ["Ga", 0.1672, 0.6676, 0.0552], ["Ga", 0.3328, 0.9984, 0.0552], ["Ga", 0.1662, 0.1656, 0.0553], ["Ga", 0.3333, 0.4985, 0.0543], ["Ga", 0.5002, 0.8341, 0.0549], ["Ga", 0.5004, 0.3337, 0.0556], ["Ga", 0.6676, 0.6643, 0.0541], ["Ga", 0.8343, 0.0016, 0.0562], ["Ga", 0.6672, 0.1684, 0.0545], ["Ga", 0.8346, 0.5009, 0.0544], ["Ga", 0.0, 0.8311, 0.0539], ["Ga", 0.0008, 0.3341, 0.055], ["N", 0.0, 0.5, 0.0679], ["N", 0.1667, 0.8333, 0.0679], ["N", 0.0, 0.0, 0.0679], ["N", 0.1667, 0.3333, 0.0679], ["N", 0.3333, 0.6667, 0.0679], ["N", 0.3333, 0.1667, 0.0679], ["N", 0.5, 0.5, 0.0679], ["N", 0.6667, 0.8333, 0.0679], ["N", 0.5, 0.0, 0.0679], ["N", 0.6667, 0.3333, 0.0679], ["N", 0.8333, 0.6667, 0.0679], ["N", 0.8333, 0.1667, 0.0679], ["Ga", 0.0, 0.5, 0.109], ["Ga", 0.1667, 0.8333, 0.109], ["Ga", 0.0, 0.0, 0.109], ["Ga", 0.1667, 0.3333, 0.109], ["Ga", 0.3333, 0.6667, 0.109], ["Ga", 0.3333, 0.1667, 0.109], ["Ga", 0.5, 0.5, 0.109], ["Ga", 0.6667, 0.8333, 0.109], ["Ga", 0.5, 0.0, 0.109], ["Ga", 0.6667, 0.3333, 0.109], ["Ga", 0.8333, 0.6667, 0.109], ["Ga", 0.8333, 0.1667, 0.109], ["N", 0.1667, 0.6667, 0.1224], ["N", 0.3333, 1.0, 0.1224], ["N", 0.1667, 0.1667, 0.1224], ["N", 0.3333, 0.5, 0.1224], ["N", 0.5, 0.8333, 0.1224], ["N", 0.5, 0.3333, 0.1224], ["N", 0.6667, 0.6667, 0.1224], ["N", 0.8333, 1.0, 0.1224], ["N", 0.6667, 0.1667, 0.1224], ["N", 0.8333, 0.5, 0.1224], ["N", 0.0, 0.8333, 0.1224], ["N", 1.0, 0.3333, 0.1224], ["Ga", 0.1667, 0.6667, 0.1635], ["Ga", 0.3333, 1.0, 0.1635], ["Ga", 0.1667, 0.1667, 0.1635], ["Ga", 0.3333, 0.5, 0.1635], ["Ga", 0.5, 0.8333, 0.1635], ["Ga", 0.5, 0.3333, 0.1635], ["Ga", 0.6667, 0.6667, 0.1635], ["Ga", 0.8333, 1.0, 0.1635], ["Ga", 0.6667, 0.1667, 0.1635], ["Ga", 0.8333, 0.5, 0.1635], ["Ga", 0.0, 0.8333, 0.1635], ["Ga", 1.0, 0.3333, 0.1635], ["N", 0.0, 0.5, 0.1769], ["N", 0.1667, 0.8333, 0.1769], ["N", 0.0, 0.0, 0.1769], ["N", 0.1667, 0.3333, 0.1769], ["N", 0.3333, 0.6667, 0.1769], ["N", 0.3333, 0.1667, 0.1769], ["N", 0.5, 0.5, 0.1769], ["N", 0.6667, 0.8333, 0.1769], ["N", 0.5, 0.0, 0.1769], ["N", 0.6667, 0.3333, 0.1769], ["N", 0.8333, 0.6667, 0.1769], ["N", 0.8333, 0.1667, 0.1769], ["Ga", 0.0, 0.5, 0.218], ["Ga", 0.1667, 0.8333, 0.218], ["Ga", 0.0, 0.0, 0.218], ["Ga", 0.1667, 0.3333, 0.218], ["Ga", 0.3333, 0.6667, 0.218], ["Ga", 0.3333, 0.1667, 0.218], ["Ga", 0.5, 0.5, 0.218], ["Ga", 0.6667, 0.8333, 0.218], ["Ga", 0.5, 0.0, 0.218], ["Ga", 0.6667, 0.3333, 0.218], ["Ga", 0.8333, 0.6667, 0.218], ["Ga", 0.8333, 0.1667, 0.218], ["N", 0.1667, 0.6667, 0.2315], ["N", 0.3333, 1.0, 0.2315], ["N", 0.1667, 0.1667, 0.2315], ["N", 0.3333, 0.5, 0.2315], ["N", 0.5, 0.8333, 0.2315], ["N", 0.5, 0.3333, 0.2315], ["N", 0.6667, 0.6667, 0.2315], ["N", 0.8333, 1.0, 0.2315], ["N", 0.6667, 0.1667, 0.2315], ["N", 0.8333, 0.5, 0.2315], ["N", 0.0, 0.8333, 0.2315], ["N", 1.0, 0.3333, 0.2315], ["H", 0.3333, 1.0, 0.2529], ["H", 0.1667, 0.1667, 0.2529], ["H", 0.3333, 0.5, 0.2529], ["H", 0.5, 0.8333, 0.2529], ["H", 0.6667, 0.6667, 0.2529], ["H", 0.6667, 0.1667, 0.2529], ["H", 0.8333, 0.5, 0.2529], ["H", 0.0, 0.8333, 0.2529], ["H", 1.0, 0.3333, 0.2529], ["O", 0.3022, 0.6791, 0.8187], ["P", 0.0136, 0.5981, 0.7798], ["O", 0.2695, 0.6315, 0.624], ["O", 0.4287, 0.8043, 0.7397], ["P", 0.8413, 0.6507, 0.9267], ["O", 0.0603, 0.5374, 0.9636], ["O", 0.5779, 0.844, 0.9], ["O", 0.324, 0.5231, 0.7074], ["O", 0.5172, 0.6437, 0.7337], ["O", 0.9208, 0.6713, 0.6254], ["O", 0.4276, 0.3907, 0.7642], ["O", 0.0779, 0.9557, 0.7184], ["O", 0.3503, 0.1535, 0.9659], ["P", 0.1903, 0.9002, 0.931], ["P", 0.5337, 0.7535, 0.8752], ["O", 0.149, 0.7229, 0.7815], ["P", 0.4187, 0.2916, 0.6897], ["O", 0.9023, 0.604, 0.7997], ["Si", 0.0984, 0.3841, 0.8955], ["O", 0.0114, 0.4569, 0.7916], ["N", 0.4228, 0.284, 0.8148], ["P", 0.0828, 0.3085, 0.8413], ["N", 0.1738, 0.2667, 0.8239], ["O", 0.9563, 0.8231, 0.6747], ["O", 0.2804, 0.0415, 0.7633], ["O", 0.9226, 0.0387, 0.7689], ["O", 0.5134, 0.0535, 0.9624], ["P", 0.1916, 0.662, 0.9509], ["O", 0.946, 0.5452, 0.7506], ["N", 0.1414, 0.6917, 0.8598], ["P", 0.4459, 0.1259, 0.9471], ["P", 0.9778, 0.1983, 0.946], ["P", 0.7598, 0.4918, 0.8137], ["O", 0.4633, 0.4655, 0.9615], ["O", 0.5351, 0.2327, 0.7732], ["O", 0.8476, 0.17, 0.9624], ["N", 0.1905, 0.81, 0.9583], ["N", 0.3651, 0.3532, 0.8632], ["O", 0.8586, 0.9889, 0.6728], ["P", 0.8118, 0.3913, 0.6888], ["P", 0.2408, 0.6437, 0.8486], ["O", 0.7681, 0.3484, 0.8102], ["P", 0.3345, 0.3316, 0.6356], ["N", 0.6147, 0.8069, 0.8474], ["O", 0.515, 0.6024, 0.8853], ["O", 0.893, 0.6731, 0.9572], ["P", 0.8883, 0.3174, 0.804], ["O", 0.6789, 0.3104, 0.6256], ["P", 0.8022, 0.0456, 0.7778], ["O", 0.5427, 0.7473, 0.7955], ["O", 0.0459, 0.7209, 0.7087], ["O", 0.7625, 0.2553, 0.6701], ["O", 0.2458, 0.8521, 0.6226], ["O", 0.8236, 0.2026, 0.7804], ["N", 0.9342, 0.269, 0.8299], ["O", 0.7185, 0.3839, 0.7109], ["O", 0.8289, 0.1905, 0.6263], ["Si", 0.3449, 0.6198, 0.7365], ["O", 0.6871, 0.5503, 0.9233], ["O", 0.4431, 0.387, 0.9135], ["O", 0.1943, 0.6539, 0.9193], ["P", 0.9621, 0.9628, 0.6592], ["O", 0.6516, 0.4712, 0.7906], ["O", 0.3336, 0.199, 0.6258], ["O", 0.8637, 0.7983, 0.9175], ["O", 0.3681, 0.6974, 0.8694], ["Si", 0.9427, 0.9313, 0.9384], ["O", 0.8495, 0.5148, 0.6659], ["P", 0.2549, 0.7421, 0.64], ["Si", 0.386, 0.6163, 0.7993], ["Si", 0.0784, 0.6423, 0.8925], ["P", 0.3978, 0.4451, 0.8892], ["O", 0.1922, 0.6125, 0.7297], ["O", 0.1091, 0.9747, 0.9403], ["O", 0.8816, 0.9088, 0.9695], ["O", 0.0212, 0.3177, 0.9258], ["O", 0.2997, 0.1743, 0.7084], ["O", 0.3796, 0.8149, 0.66], ["P", 0.9625, 0.8037, 0.7073], ["Si", 0.5558, 0.4203, 0.9415], ["O", 0.4682, 0.4639, 0.6263], ["O", 0.1169, 0.0761, 0.6726], ["O", 0.9466, 0.0714, 0.9267], ["O", 0.4702, 0.9779, 0.78], ["O", 0.7765, 0.7749, 0.8116], ["O", 0.1754, 0.4763, 0.8493], ["P", 0.4858, 0.5687, 0.7047], ["O", 0.8347, 0.7399, 0.7237], ["O", 0.2023, 0.3332, 0.6265], ["O", 0.5027, 0.06, 0.7357], ["O", 0.5914, 0.8293, 0.6314], ["O", 0.0989, 0.2292, 0.9658], ["O", 0.6111, 0.9525, 0.6809], ["O", 0.0228, 0.4718, 0.8902], ["O", 0.6769, 0.9836, 0.7542], ["P", 0.5226, 0.9444, 0.7514], ["O", 0.9212, 0.6064, 0.9074], ["O", 0.9753, 0.4746, 0.6251], ["O", 0.3239, 0.6722, 0.9632], ["O", 0.3435, 0.0202, 0.9242], ["O", 0.4878, 0.423, 0.7089], ["O", 0.6657, 0.4321, 0.9688], ["O", 0.7281, 0.9795, 0.8062], ["P", 0.6714, 0.8145, 0.817], ["O", 0.0532, 0.2567, 0.8731], ["Si", 0.0431, 0.5838, 0.7216], ["P", 0.4264, 0.0829, 0.7634], ["P", 0.5549, 0.9125, 0.6527], ["O", 0.3124, 0.5689, 0.7696], ["O", 0.5578, 0.6383, 0.679], ["P", 0.1326, 0.1069, 0.7052], ["O", 0.9641, 0.4451, 0.7004], ["O", 0.5469, 0.2591, 0.9323], ["O", 0.1346, 0.8259, 0.9038], ["O", 0.2657, 0.4508, 0.9019], ["O", 0.5048, 0.245, 0.6758], ["O", 0.1111, 0.6689, 0.6573], ["O", 0.0811, 0.1916, 0.7178], ["P", 0.3402, 0.3467, 0.8303], ["P", 0.706, 0.1999, 0.6388], ["N", 0.5636, 0.0468, 0.6339], ["P", 0.9604, 0.5815, 0.6422], ["P", 0.4903, 0.3455, 0.7854], ["O", 0.3995, 0.5058, 0.8193], ["N", 0.9758, 0.9474, 0.6276], ["O", 0.7399, 0.5161, 0.8427], ["O", 0.3326, 0.3338, 0.6684]]}, "structure_after_r2scan": {"lattice_angstrom": [[9.567, 5.524, 0.0], [-9.567, 5.524, 0.0], [0.0, 0.0, 47.65]], "sites_fractional": [["Ga", 0.9983, 0.4975, 0.5857], ["Ga", 0.1728, 0.8351, 0.5859], ["Ga", 0.9907, 0.9922, 0.5913], ["Ga", 0.1665, 0.3321, 0.5867], ["Ga", 0.334, 0.6663, 0.5868], ["Ga", 0.3319, 0.1668, 0.5867], ["Ga", 0.5001, 0.5, 0.5886], ["Ga", 0.6856, 0.8425, 0.5998], ["Ga", 0.5068, 0.0039, 0.5915], ["Ga", 0.667, 0.3336, 0.5864], ["Ga", 0.8448, 0.6776, 0.5909], ["Ga", 0.8333, 0.1684, 0.5872], ["N", 0.165, 0.6646, 0.5736], ["N", 0.3412, 0.0049, 0.5755], ["N", 0.1593, 0.1595, 0.5752], ["N", 0.3348, 0.5006, 0.5744], ["N", 0.5039, 0.8356, 0.5777], ["N", 0.5009, 0.3348, 0.5746], ["N", 0.6708, 0.6707, 0.5798], ["N", 0.8301, 0.0011, 0.5759], ["N", 0.6663, 0.1669, 0.574], ["N", 0.8324, 0.5029, 0.5748], ["N", 0.0072, 0.8369, 0.5748], ["N", 0.0015, 0.3329, 0.5745], ["Ga", 0.1667, 0.6665, 0.5334], ["Ga", 0.3361, 0.0012, 0.5345], ["Ga", 0.164, 0.1642, 0.5345], ["Ga", 0.3338, 0.5005, 0.5339], ["Ga", 0.5027, 0.8354, 0.5363], ["Ga", 0.5004, 0.3339, 0.534], ["Ga", 0.668, 0.6695, 0.5365], ["Ga", 0.8316, 0.9986, 0.5354], ["Ga", 0.6659, 0.1656, 0.534], ["Ga", 0.8327, 0.501, 0.5343], ["Ga", 0.0006, 0.8341, 0.5344], ["Ga", 0.9999, 0.3326, 0.5337], ["N", 0.0, 0.5, 0.5209], ["N", 0.1667, 0.8333, 0.5209], ["N", 0.0, 0.0, 0.5209], ["N", 0.1667, 0.3333, 0.5209], ["N", 0.3333, 0.6667, 0.5209], ["N", 0.3333, 0.1667, 0.5209], ["N", 0.5, 0.5, 0.5209], ["N", 0.6667, 0.8333, 0.5209], ["N", 0.5, 0.0, 0.5209], ["N", 0.6667, 0.3333, 0.5209], ["N", 0.8333, 0.6667, 0.5209], ["N", 0.8333, 0.1667, 0.5209], ["Ga", 0.0, 0.5, 0.4798], ["Ga", 0.1667, 0.8333, 0.4798], ["Ga", 0.0, 0.0, 0.4798], ["Ga", 0.1667, 0.3333, 0.4798], ["Ga", 0.3333, 0.6667, 0.4798], ["Ga", 0.3333, 0.1667, 0.4798], ["Ga", 0.5, 0.5, 0.4798], ["Ga", 0.6667, 0.8333, 0.4798], ["Ga", 0.5, 0.0, 0.4798], ["Ga", 0.6667, 0.3333, 0.4798], ["Ga", 0.8333, 0.6667, 0.4798], ["Ga", 0.8333, 0.1667, 0.4798], ["N", 0.1667, 0.6667, 0.4664], ["N", 0.3333, 1.0, 0.4664], ["N", 0.1667, 0.1667, 0.4664], ["N", 0.3333, 0.5, 0.4664], ["N", 0.5, 0.8333, 0.4664], ["N", 0.5, 0.3333, 0.4664], ["N", 0.6667, 0.6667, 0.4664], ["N", 0.8333, 1.0, 0.4664], ["N", 0.6667, 0.1667, 0.4664], ["N", 0.8333, 0.5, 0.4664], ["N", 0.0, 0.8333, 0.4664], ["N", 1.0, 0.3333, 0.4664], ["Ga", 0.1667, 0.6667, 0.4253], ["Ga", 0.3333, 1.0, 0.4253], ["Ga", 0.1667, 0.1667, 0.4253], ["Ga", 0.3333, 0.5, 0.4253], ["Ga", 0.5, 0.8333, 0.4253], ["Ga", 0.5, 0.3333, 0.4253], ["Ga", 0.6667, 0.6667, 0.4253], ["Ga", 0.8333, 1.0, 0.4253], ["Ga", 0.6667, 0.1667, 0.4253], ["Ga", 0.8333, 0.5, 0.4253], ["Ga", 0.0, 0.8333, 0.4253], ["Ga", 1.0, 0.3333, 0.4253], ["N", 0.0, 0.5, 0.4119], ["N", 0.1667, 0.8333, 0.4119], ["N", 0.0, 0.0, 0.4119], ["N", 0.1667, 0.3333, 0.4119], ["N", 0.3333, 0.6667, 0.4119], ["N", 0.3333, 0.1667, 0.4119], ["N", 0.5, 0.5, 0.4119], ["N", 0.6667, 0.8333, 0.4119], ["N", 0.5, 0.0, 0.4119], ["N", 0.6667, 0.3333, 0.4119], ["N", 0.8333, 0.6667, 0.4119], ["N", 0.8333, 0.1667, 0.4119], ["Ga", 0.0, 0.5, 0.3708], ["Ga", 0.1667, 0.8333, 0.3708], ["Ga", 0.0, 0.0, 0.3708], ["Ga", 0.1667, 0.3333, 0.3708], ["Ga", 0.3333, 0.6667, 0.3708], ["Ga", 0.3333, 0.1667, 0.3708], ["Ga", 0.5, 0.5, 0.3708], ["Ga", 0.6667, 0.8333, 0.3708], ["Ga", 0.5, 0.0, 0.3708], ["Ga", 0.6667, 0.3333, 0.3708], ["Ga", 0.8333, 0.6667, 0.3708], ["Ga", 0.8333, 0.1667, 0.3708], ["N", 0.1667, 0.6667, 0.3574], ["N", 0.3333, 1.0, 0.3574], ["N", 0.1667, 0.1667, 0.3574], ["N", 0.3333, 0.5, 0.3574], ["N", 0.5, 0.8333, 0.3574], ["N", 0.5, 0.3333, 0.3574], ["N", 0.6667, 0.6667, 0.3574], ["N", 0.8333, 1.0, 0.3574], ["N", 0.6667, 0.1667, 0.3574], ["N", 0.8333, 0.5, 0.3574], ["N", 0.0, 0.8333, 0.3574], ["N", 1.0, 0.3333, 0.3574], ["H", 0.3333, 1.0, 0.336], ["H", 0.1667, 0.1667, 0.336], ["H", 0.3333, 0.5, 0.336], ["H", 0.5, 0.8333, 0.336], ["H", 0.6667, 0.6667, 0.336], ["H", 0.6667, 0.1667, 0.336], ["H", 0.8333, 0.5, 0.336], ["H", 0.0, 0.8333, 0.336], ["H", 1.0, 0.3333, 0.336], ["Ga", 0.0061, 0.5045, 0.0016], ["Ga", 0.1675, 0.8325, 0.9995], ["Ga", 0.9909, 0.9962, 0.0012], ["Ga", 0.1605, 0.3221, 0.0003], ["Ga", 0.335, 0.6649, 0.0008], ["Ga", 0.3332, 0.1642, 0.0041], ["Ga", 0.4955, 0.4899, 0.9983], ["Ga", 0.6821, 0.8384, 0.0014], ["Ga", 0.5003, 0.0042, 0.9995], ["Ga", 0.6631, 0.3412, 0.9995], ["Ga", 0.8321, 0.6597, 0.9959], ["Ga", 0.8315, 0.1714, 0.0018], ["N", 0.172, 0.6711, 0.0148], ["N", 0.3325, 0.9945, 0.0144], ["N", 0.1631, 0.1589, 0.0146], ["N", 0.3282, 0.4943, 0.0126], ["N", 0.5082, 0.8367, 0.0108], ["N", 0.4958, 0.3307, 0.016], ["N", 0.6669, 0.6631, 0.0111], ["N", 0.8334, 0.0077, 0.0159], ["N", 0.6648, 0.1721, 0.0127], ["N", 0.8378, 0.5019, 0.013], ["N", 0.9982, 0.8296, 0.0119], ["N", 0.0013, 0.3354, 0.0138], ["Ga", 0.1672, 0.6677, 0.055], ["Ga", 0.3327, 0.9983, 0.0549], ["Ga", 0.1661, 0.1658, 0.0552], ["Ga", 0.3327, 0.4986, 0.0539], ["Ga", 0.5012, 0.8343, 0.0539], ["Ga", 0.5001, 0.3337, 0.0555], ["Ga", 0.667, 0.6649, 0.0535], ["Ga", 0.8336, 0.0013, 0.0559], ["Ga", 0.6662, 0.1682, 0.0542], ["Ga", 0.8338, 0.5007, 0.054], ["Ga", 0.9997, 0.8319, 0.0536], ["Ga", 0.0006, 0.3341, 0.0548], ["N", 0.0, 0.5, 0.0679], ["N", 0.1667, 0.8333, 0.0679], ["N", 0.0, 0.0, 0.0679], ["N", 0.1667, 0.3333, 0.0679], ["N", 0.3333, 0.6667, 0.0679], ["N", 0.3333, 0.1667, 0.0679], ["N", 0.5, 0.5, 0.0679], ["N", 0.6667, 0.8333, 0.0679], ["N", 0.5, 0.0, 0.0679], ["N", 0.6667, 0.3333, 0.0679], ["N", 0.8333, 0.6667, 0.0679], ["N", 0.8333, 0.1667, 0.0679], ["Ga", 0.0, 0.5, 0.109], ["Ga", 0.1667, 0.8333, 0.109], ["Ga", 0.0, 0.0, 0.109], ["Ga", 0.1667, 0.3333, 0.109], ["Ga", 0.3333, 0.6667, 0.109], ["Ga", 0.3333, 0.1667, 0.109], ["Ga", 0.5, 0.5, 0.109], ["Ga", 0.6667, 0.8333, 0.109], ["Ga", 0.5, 0.0, 0.109], ["Ga", 0.6667, 0.3333, 0.109], ["Ga", 0.8333, 0.6667, 0.109], ["Ga", 0.8333, 0.1667, 0.109], ["N", 0.1667, 0.6667, 0.1224], ["N", 0.3333, 1.0, 0.1224], ["N", 0.1667, 0.1667, 0.1224], ["N", 0.3333, 0.5, 0.1224], ["N", 0.5, 0.8333, 0.1224], ["N", 0.5, 0.3333, 0.1224], ["N", 0.6667, 0.6667, 0.1224], ["N", 0.8333, 1.0, 0.1224], ["N", 0.6667, 0.1667, 0.1224], ["N", 0.8333, 0.5, 0.1224], ["N", 0.0, 0.8333, 0.1224], ["N", 1.0, 0.3333, 0.1224], ["Ga", 0.1667, 0.6667, 0.1635], ["Ga", 0.3333, 1.0, 0.1635], ["Ga", 0.1667, 0.1667, 0.1635], ["Ga", 0.3333, 0.5, 0.1635], ["Ga", 0.5, 0.8333, 0.1635], ["Ga", 0.5, 0.3333, 0.1635], ["Ga", 0.6667, 0.6667, 0.1635], ["Ga", 0.8333, 1.0, 0.1635], ["Ga", 0.6667, 0.1667, 0.1635], ["Ga", 0.8333, 0.5, 0.1635], ["Ga", 0.0, 0.8333, 0.1635], ["Ga", 1.0, 0.3333, 0.1635], ["N", 0.0, 0.5, 0.1769], ["N", 0.1667, 0.8333, 0.1769], ["N", 0.0, 0.0, 0.1769], ["N", 0.1667, 0.3333, 0.1769], ["N", 0.3333, 0.6667, 0.1769], ["N", 0.3333, 0.1667, 0.1769], ["N", 0.5, 0.5, 0.1769], ["N", 0.6667, 0.8333, 0.1769], ["N", 0.5, 0.0, 0.1769], ["N", 0.6667, 0.3333, 0.1769], ["N", 0.8333, 0.6667, 0.1769], ["N", 0.8333, 0.1667, 0.1769], ["Ga", 0.0, 0.5, 0.218], ["Ga", 0.1667, 0.8333, 0.218], ["Ga", 0.0, 0.0, 0.218], ["Ga", 0.1667, 0.3333, 0.218], ["Ga", 0.3333, 0.6667, 0.218], ["Ga", 0.3333, 0.1667, 0.218], ["Ga", 0.5, 0.5, 0.218], ["Ga", 0.6667, 0.8333, 0.218], ["Ga", 0.5, 0.0, 0.218], ["Ga", 0.6667, 0.3333, 0.218], ["Ga", 0.8333, 0.6667, 0.218], ["Ga", 0.8333, 0.1667, 0.218], ["N", 0.1667, 0.6667, 0.2315], ["N", 0.3333, 1.0, 0.2315], ["N", 0.1667, 0.1667, 0.2315], ["N", 0.3333, 0.5, 0.2315], ["N", 0.5, 0.8333, 0.2315], ["N", 0.5, 0.3333, 0.2315], ["N", 0.6667, 0.6667, 0.2315], ["N", 0.8333, 1.0, 0.2315], ["N", 0.6667, 0.1667, 0.2315], ["N", 0.8333, 0.5, 0.2315], ["N", 0.0, 0.8333, 0.2315], ["N", 1.0, 0.3333, 0.2315], ["H", 0.3333, 1.0, 0.2529], ["H", 0.1667, 0.1667, 0.2529], ["H", 0.3333, 0.5, 0.2529], ["H", 0.5, 0.8333, 0.2529], ["H", 0.6667, 0.6667, 0.2529], ["H", 0.6667, 0.1667, 0.2529], ["H", 0.8333, 0.5, 0.2529], ["H", 0.0, 0.8333, 0.2529], ["H", 1.0, 0.3333, 0.2529], ["O", 0.2499, 0.6367, 0.8191], ["P", 0.9648, 0.5732, 0.7804], ["O", 0.2692, 0.6321, 0.6241], ["O", 0.4221, 0.7795, 0.7348], ["P", 0.8163, 0.6421, 0.9267], ["O", 0.0495, 0.5328, 0.9634], ["O", 0.5401, 0.8127, 0.9021], ["O", 0.308, 0.516, 0.7056], ["O", 0.4823, 0.5918, 0.7377], ["O", 0.933, 0.6659, 0.6244], ["O", 0.3504, 0.3173, 0.7644], ["O", 0.0268, 0.9289, 0.713], ["O", 0.3353, 0.1476, 0.9657], ["P", 0.1663, 0.892, 0.9317], ["P", 0.5038, 0.7325, 0.8759], ["O", 0.0956, 0.7002, 0.785], ["P", 0.3836, 0.2583, 0.6879], ["O", 0.8355, 0.5672, 0.7957], ["Si", 0.0763, 0.376, 0.8946], ["O", 0.9617, 0.4337, 0.7932], ["N", 0.3678, 0.2431, 0.8168], ["P", 0.0368, 0.2808, 0.8434], ["N", 0.1283, 0.244, 0.8251], ["O", 0.9053, 0.7764, 0.6719], ["O", 0.2332, 0.9852, 0.7561], ["O", 0.8994, 0.035, 0.7708], ["O", 0.4949, 0.044, 0.9612], ["P", 0.1792, 0.6588, 0.9506], ["O", 0.9191, 0.5245, 0.7498], ["N", 0.1104, 0.6746, 0.8606], ["P", 0.4273, 0.1173, 0.9463], ["P", 0.9591, 0.1894, 0.9463], ["P", 0.6987, 0.4577, 0.8117], ["O", 0.4453, 0.4522, 0.9621], ["O", 0.4715, 0.1742, 0.7764], ["O", 0.8308, 0.1678, 0.9627], ["N", 0.1757, 0.8049, 0.9586], ["N", 0.3223, 0.3261, 0.8645], ["O", 0.806, 0.9385, 0.6728], ["P", 0.7963, 0.3812, 0.6883], ["P", 0.2064, 0.6209, 0.85], ["O", 0.7173, 0.3191, 0.8116], ["P", 0.3196, 0.3231, 0.6347], ["N", 0.5913, 0.7947, 0.8491], ["O", 0.4861, 0.5791, 0.8828], ["O", 0.8729, 0.6657, 0.9569], ["P", 0.8416, 0.2946, 0.8059], ["O", 0.6745, 0.3081, 0.6249], ["P", 0.772, 0.0287, 0.7794], ["O", 0.4998, 0.725, 0.7982], ["O", 0.0165, 0.7, 0.7073], ["O", 0.75, 0.2461, 0.6696], ["O", 0.2334, 0.8437, 0.623], ["O", 0.7807, 0.1799, 0.7823], ["N", 0.8914, 0.2516, 0.8322], ["O", 0.6979, 0.3786, 0.7084], ["O", 0.818, 0.182, 0.6258], ["Si", 0.3209, 0.5973, 0.7364], ["O", 0.6618, 0.5432, 0.9234], ["O", 0.4188, 0.3732, 0.9139], ["O", 0.1779, 0.6523, 0.919], ["P", 0.8989, 0.9083, 0.6566], ["O", 0.5859, 0.4204, 0.7886], ["O", 0.3199, 0.1912, 0.6247], ["O", 0.837, 0.7893, 0.9177], ["O", 0.3394, 0.6789, 0.8688], ["Si", 0.9148, 0.9188, 0.9391], ["O", 0.8428, 0.503, 0.6644], ["P", 0.2481, 0.7372, 0.6405], ["Si", 0.3461, 0.5878, 0.8002], ["Si", 0.0509, 0.63, 0.8934], ["P", 0.3678, 0.426, 0.8894], ["O", 0.1728, 0.6027, 0.7296], ["O", 0.0813, 0.9616, 0.9424], ["O", 0.8516, 0.8943, 0.9706], ["O", 0.0133, 0.3104, 0.927], ["O", 0.2536, 0.1201, 0.6995], ["O", 0.368, 0.814, 0.6613], ["P", 0.9205, 0.7695, 0.7052], ["Si", 0.5346, 0.4073, 0.9409], ["O", 0.454, 0.4556, 0.6261], ["O", 0.0624, 0.027, 0.6641], ["O", 0.9191, 0.0585, 0.9276], ["O", 0.4202, 0.9239, 0.7772], ["O", 0.7347, 0.748, 0.8103], ["O", 0.1374, 0.4513, 0.8549], ["P", 0.46, 0.5303, 0.7076], ["O", 0.7978, 0.7037, 0.7228], ["O", 0.1886, 0.3256, 0.6251], ["O", 0.4771, 0.0326, 0.7351], ["O", 0.5723, 0.8238, 0.6334], ["O", 0.0729, 0.2063, 0.9674], ["O", 0.5962, 0.9621, 0.6818], ["O", 0.993, 0.4596, 0.8941], ["O", 0.6518, 0.9622, 0.755], ["P", 0.4973, 0.915, 0.7496], ["O", 0.893, 0.5977, 0.9068], ["O", 0.9749, 0.4638, 0.6248], ["O", 0.313, 0.6703, 0.9624], ["O", 0.3181, 0.0128, 0.924], ["O", 0.428, 0.3686, 0.7116], ["O", 0.6488, 0.417, 0.9671], ["O", 0.6934, 0.9567, 0.807], ["P", 0.6354, 0.7921, 0.818], ["O", 0.0115, 0.233, 0.8754], ["Si", 0.0217, 0.5687, 0.7219], ["P", 0.3781, 0.0326, 0.7616], ["P", 0.5409, 0.913, 0.6539], ["O", 0.2804, 0.5504, 0.7696], ["O", 0.5523, 0.5948, 0.6838], ["P", 0.0909, 0.073, 0.6968], ["O", 0.9449, 0.4288, 0.7008], ["O", 0.5269, 0.2477, 0.9307], ["O", 0.1063, 0.8166, 0.905], ["O", 0.2421, 0.4385, 0.9029], ["O", 0.4834, 0.2299, 0.6741], ["O", 0.1063, 0.6564, 0.6581], ["O", 0.0559, 0.1751, 0.7067], ["P", 0.2945, 0.3164, 0.8317], ["P", 0.6966, 0.1947, 0.6383], ["N", 0.5534, 0.0436, 0.6334], ["P", 0.9593, 0.5694, 0.6421], ["P", 0.4243, 0.289, 0.7862], ["O", 0.3593, 0.474, 0.8193], ["N", 0.8782, 0.8868, 0.623], ["O", 0.6798, 0.4916, 0.84], ["O", 0.307, 0.3148, 0.6671]]}, "definitions": "The barrier for holes is the channel's valence edge less the insulator's, and that for electrons is the insulator's conduction edge less the channel's. By our own rule, the glass's valence edge passes over one filled level for every 20 anions, which in oxides usually puts it 0.2 to 0.7 eV under the highest, and with nitrogen can put it further. Its conduction edge passes over up to as many empty levels that are spread over fewer than ten atoms.", "run_times": ["r²SCAN and HSE06 on the channel's crystal (4 atoms): 11 s on 16 vCPUs (Intel Xeon).", "melt, quench and vibrations of the glass with PET-MAD, 6 runs (115 atoms): 2,274 to 3,278 s each on 4 vCPUs (AMD EPYC).", "r²SCAN relaxation of the glass in the DFT code, 4 runs (115 atoms): 435 to 1,840 s each on 16 vCPUs (Intel Xeon).", "levels of the glass in the DFT code, once with HSE06 and twice with dielectric-dependent PBE0, 4 runs (115 atoms): 357 to 500 s each on 16 vCPUs (Intel Xeon).", "r²SCAN relaxation of the glass in the DFT code, with no result, 2 runs: 2,215 to 2,988 s each on 16 vCPUs (Intel Xeon).", "melt and quench of the insulator on the channel with PET-MAD, 10 runs (295 atoms): 1,268 to 2,234 s each on 16 vCPUs (AMD EPYC).", "r²SCAN relaxation of the stack in the DFT code, 10 runs (385 atoms): 686 to 2,005 s each on 16 vCPUs (Intel Xeon)."]}